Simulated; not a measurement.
{"material": "amorphous Nb₀.₆Ga₀.₄O₂.₁ on GaN", "family": "amorphous insulators on GaN and silicon carbide", "design": {"channel": "GaN", "host": "Nb", "guest": "Ga", "share": 0.4, "nitrogen": 0}, "what": "one periodic stack of amorphous Nb₀.₆Ga₀.₄O₂.₁ and GaN(0001), with two interfaces", "formula": "Ga134Nb22H18N120O85", "method": "Quenched from the melt with the learned potential PET-MAD, and partly relaxed in r²SCAN with the channel's inner planes held. The barriers use this stack's line-up, HSE06 edges for the channel, and dielectric-dependent PBE0 edges for the vibrating glass. The channel is two mirrored halves, whose backs are capped with hydrogen and face each other across a gap.", "check_against_measurements": {"summary": "Barriers for holes were compared with 18 photoemission values from three groups, mostly of simple oxides on GaN. A change of insulator within one group's values was 0.63 eV off, against 1.03 eV for predicting no change, but among the metal oxides alone it was hardly better than predicting no change. Barriers for electrons failed the same check (1.6 eV off, no better than no change), and oxynitrides, the interface's own dipole and the other properties are unchecked.", "properties": {"barrier for holes": {"bar": "missed, with an error in a change of 0.63 eV, where 0.5 was allowed and predicting no change gives 1.03", "least_change_taken_as_resolved": "0.65 eV"}}, "failed": {"barrier for electrons": "an error in a change of 1.63 eV, against a bar of 0.50 and 1.60 for predicting no change"}}, "known_limit": "Against 12 measured cases on GaN and SiC, ten of this method's conduction edges were within about 0.8 eV, as often high as low. MgO's was about 3 eV too low, and that of an oxide of Al and Ti 1.5 eV too high. So a change in the barrier for electrons between insulators was no better than predicting none.", "caveats": ["By our own rule, a cell is partly crystallised if its cations' strongest Bragg peak is over half a perfect crystal's. Glassy ones have 0.15 to 0.4 of it, and some lie between.", "The hybrid's gaps of these glasses can miss those of real films by about 2 eV either way. Silica's is 9.9 eV against a measured 8.9 (Afanas'ev and Stesmans, 2000), and MgO's barriers on GaN are 2.3 eV for holes and 0.1 for electrons, against a measured 1.2 and 2.8 (Supardan and colleagues, 2019)."], "quench_ps": 13.8, "partly_crystallised": false, "strongest_bragg_peak_of_the_cations": 0.282, "barriers_ev": {"electrons": 0.879, "holes": 1.517}, "r2scan_gap_at_one_k_point_ev": 2.338, "largest_force_left_ev_angstrom": 0.066, "structure_from_learned_potential": {"lattice_angstrom": [[9.567, 5.524, 0.0], [-9.567, 5.524, 0.0], [0.0, 0.0, 49.579]], "sites_fractional": [["Ga", 0.0002, 0.4952, 0.567], ["Ga", 0.1635, 0.8369, 0.5646], ["Ga", 0.996, 0.9952, 0.5665], ["Ga", 0.165, 0.3286, 0.5669], ["Ga", 0.3294, 0.6647, 0.5655], ["Ga", 0.335, 0.1651, 0.5663], ["Ga", 0.4978, 0.499, 0.5657], ["Ga", 0.6607, 0.83, 0.565], ["Ga", 0.4992, 0.9964, 0.5627], ["Ga", 0.6639, 0.3331, 0.5661], ["Ga", 0.8308, 0.6661, 0.5667], ["Ga", 0.8318, 0.1642, 0.5643], ["N", 0.1628, 0.6667, 0.5539], ["N", 0.3337, 0.9997, 0.552], ["N", 0.1649, 0.1602, 0.5538], ["N", 0.3313, 0.4991, 0.5534], ["N", 0.4957, 0.827, 0.5513], ["N", 0.4976, 0.3332, 0.5527], ["N", 0.6648, 0.6647, 0.553], ["N", 0.8294, 0.9954, 0.5526], ["N", 0.6659, 0.1677, 0.5529], ["N", 0.8347, 0.4998, 0.5545], ["N", 0.9935, 0.8297, 0.5523], ["N", 0.9998, 0.3308, 0.5529], ["Ga", 0.1661, 0.6667, 0.5139], ["Ga", 0.333, 0.0004, 0.5131], ["Ga", 0.1664, 0.1656, 0.5142], ["Ga", 0.3333, 0.4998, 0.5139], ["Ga", 0.4995, 0.8318, 0.5127], ["Ga", 0.4995, 0.3333, 0.5136], ["Ga", 0.6667, 0.6664, 0.5137], ["Ga", 0.8331, 0.999, 0.5134], ["Ga", 0.667, 0.1675, 0.5133], ["Ga", 0.834, 0.5005, 0.5143], ["Ga", 0.9986, 0.8329, 0.5134], ["Ga", 0.0007, 0.3334, 0.5136], ["N", 0.0, 0.5, 0.5006], ["N", 0.1667, 0.8333, 0.5006], ["N", 0.0, 0.0, 0.5006], ["N", 0.1667, 0.3333, 0.5006], ["N", 0.3333, 0.6667, 0.5006], ["N", 0.3333, 0.1667, 0.5006], ["N", 0.5, 0.5, 0.5006], ["N", 0.6667, 0.8333, 0.5006], ["N", 0.5, 0.0, 0.5006], ["N", 0.6667, 0.3333, 0.5006], ["N", 0.8333, 0.6667, 0.5006], ["N", 0.8333, 0.1667, 0.5006], ["Ga", 0.0, 0.5, 0.4611], ["Ga", 0.1667, 0.8333, 0.4611], ["Ga", 0.0, 0.0, 0.4611], ["Ga", 0.1667, 0.3333, 0.4611], ["Ga", 0.3333, 0.6667, 0.4611], ["Ga", 0.3333, 0.1667, 0.4611], ["Ga", 0.5, 0.5, 0.4611], ["Ga", 0.6667, 0.8333, 0.4611], ["Ga", 0.5, 0.0, 0.4611], ["Ga", 0.6667, 0.3333, 0.4611], ["Ga", 0.8333, 0.6667, 0.4611], ["Ga", 0.8333, 0.1667, 0.4611], ["N", 0.1667, 0.6667, 0.4482], ["N", 0.3333, 1.0, 0.4482], ["N", 0.1667, 0.1667, 0.4482], ["N", 0.3333, 0.5, 0.4482], ["N", 0.5, 0.8333, 0.4482], ["N", 0.5, 0.3333, 0.4482], ["N", 0.6667, 0.6667, 0.4482], ["N", 0.8333, 1.0, 0.4482], ["N", 0.6667, 0.1667, 0.4482], ["N", 0.8333, 0.5, 0.4482], ["N", 0.0, 0.8333, 0.4482], ["N", 1.0, 0.3333, 0.4482], ["Ga", 0.1667, 0.6667, 0.4088], ["Ga", 0.3333, 1.0, 0.4088], ["Ga", 0.1667, 0.1667, 0.4088], ["Ga", 0.3333, 0.5, 0.4088], ["Ga", 0.5, 0.8333, 0.4088], ["Ga", 0.5, 0.3333, 0.4088], ["Ga", 0.6667, 0.6667, 0.4088], ["Ga", 0.8333, 1.0, 0.4088], ["Ga", 0.6667, 0.1667, 0.4088], ["Ga", 0.8333, 0.5, 0.4088], ["Ga", 0.0, 0.8333, 0.4088], ["Ga", 1.0, 0.3333, 0.4088], ["N", 0.0, 0.5, 0.3959], ["N", 0.1667, 0.8333, 0.3959], ["N", 0.0, 0.0, 0.3959], ["N", 0.1667, 0.3333, 0.3959], ["N", 0.3333, 0.6667, 0.3959], ["N", 0.3333, 0.1667, 0.3959], ["N", 0.5, 0.5, 0.3959], ["N", 0.6667, 0.8333, 0.3959], ["N", 0.5, 0.0, 0.3959], ["N", 0.6667, 0.3333, 0.3959], ["N", 0.8333, 0.6667, 0.3959], ["N", 0.8333, 0.1667, 0.3959], ["Ga", 0.0, 0.5, 0.3564], ["Ga", 0.1667, 0.8333, 0.3564], ["Ga", 0.0, 0.0, 0.3564], ["Ga", 0.1667, 0.3333, 0.3564], ["Ga", 0.3333, 0.6667, 0.3564], ["Ga", 0.3333, 0.1667, 0.3564], ["Ga", 0.5, 0.5, 0.3564], ["Ga", 0.6667, 0.8333, 0.3564], ["Ga", 0.5, 0.0, 0.3564], ["Ga", 0.6667, 0.3333, 0.3564], ["Ga", 0.8333, 0.6667, 0.3564], ["Ga", 0.8333, 0.1667, 0.3564], ["N", 0.1667, 0.6667, 0.3435], ["N", 0.3333, 1.0, 0.3435], ["N", 0.1667, 0.1667, 0.3435], ["N", 0.3333, 0.5, 0.3435], ["N", 0.5, 0.8333, 0.3435], ["N", 0.5, 0.3333, 0.3435], ["N", 0.6667, 0.6667, 0.3435], ["N", 0.8333, 1.0, 0.3435], ["N", 0.6667, 0.1667, 0.3435], ["N", 0.8333, 0.5, 0.3435], ["N", 0.0, 0.8333, 0.3435], ["N", 1.0, 0.3333, 0.3435], ["H", 0.3333, 1.0, 0.3229], ["H", 0.1667, 0.1667, 0.3229], ["H", 0.3333, 0.5, 0.3229], ["H", 0.5, 0.8333, 0.3229], ["H", 0.6667, 0.6667, 0.3229], ["H", 0.6667, 0.1667, 0.3229], ["H", 0.8333, 0.5, 0.3229], ["H", 0.0, 0.8333, 0.3229], ["H", 1.0, 0.3333, 0.3229], ["Ga", 0.0009, 0.5001, 0.0001], ["Ga", 0.1656, 0.8345, 0.0009], ["Ga", 0.0028, 0.0016, 0.9969], ["Ga", 0.163, 0.3318, 0.0007], ["Ga", 0.333, 0.6662, 1.0], ["Ga", 0.3329, 0.168, 0.0004], ["Ga", 0.4994, 0.4971, 0.0003], ["Ga", 0.6643, 0.8288, 0.0001], ["Ga", 0.5036, 0.0033, 0.0021], ["Ga", 0.6636, 0.3308, 0.9986], ["Ga", 0.8329, 0.6667, 0.9997], ["Ga", 0.835, 0.1682, 0.9999], ["N", 0.1666, 0.6673, 0.0131], ["N", 0.3343, 0.0018, 0.0132], ["N", 0.1659, 0.1668, 0.0132], ["N", 0.3326, 0.4997, 0.0121], ["N", 0.4999, 0.8334, 0.0132], ["N", 0.5007, 0.3322, 0.0133], ["N", 0.6662, 0.6638, 0.0137], ["N", 0.8331, 0.9983, 0.0113], ["N", 0.6686, 0.1689, 0.0133], ["N", 0.8315, 0.4981, 0.0115], ["N", 0.9988, 0.8336, 0.0122], ["N", 0.9993, 0.334, 0.0138], ["Ga", 0.1667, 0.6666, 0.0523], ["Ga", 0.3334, 0.0006, 0.0525], ["Ga", 0.1662, 0.1662, 0.0521], ["Ga", 0.3333, 0.4999, 0.0521], ["Ga", 0.5003, 0.8331, 0.0525], ["Ga", 0.5004, 0.3331, 0.0523], ["Ga", 0.6668, 0.6662, 0.0525], ["Ga", 0.8339, 0.9998, 0.0514], ["Ga", 0.6676, 0.1677, 0.0525], ["Ga", 0.8328, 0.4995, 0.0517], ["Ga", 0.9996, 0.8339, 0.0518], ["Ga", 0.9999, 0.3334, 0.0526], ["N", 0.0, 0.5, 0.0653], ["N", 0.1667, 0.8333, 0.0653], ["N", 0.0, 0.0, 0.0653], ["N", 0.1667, 0.3333, 0.0653], ["N", 0.3333, 0.6667, 0.0653], ["N", 0.3333, 0.1667, 0.0653], ["N", 0.5, 0.5, 0.0653], ["N", 0.6667, 0.8333, 0.0653], ["N", 0.5, 0.0, 0.0653], ["N", 0.6667, 0.3333, 0.0653], ["N", 0.8333, 0.6667, 0.0653], ["N", 0.8333, 0.1667, 0.0653], ["Ga", 0.0, 0.5, 0.1048], ["Ga", 0.1667, 0.8333, 0.1048], ["Ga", 0.0, 0.0, 0.1048], ["Ga", 0.1667, 0.3333, 0.1048], ["Ga", 0.3333, 0.6667, 0.1048], ["Ga", 0.3333, 0.1667, 0.1048], ["Ga", 0.5, 0.5, 0.1048], ["Ga", 0.6667, 0.8333, 0.1048], ["Ga", 0.5, 0.0, 0.1048], ["Ga", 0.6667, 0.3333, 0.1048], ["Ga", 0.8333, 0.6667, 0.1048], ["Ga", 0.8333, 0.1667, 0.1048], ["N", 0.1667, 0.6667, 0.1177], ["N", 0.3333, 1.0, 0.1177], ["N", 0.1667, 0.1667, 0.1177], ["N", 0.3333, 0.5, 0.1177], ["N", 0.5, 0.8333, 0.1177], ["N", 0.5, 0.3333, 0.1177], ["N", 0.6667, 0.6667, 0.1177], ["N", 0.8333, 1.0, 0.1177], ["N", 0.6667, 0.1667, 0.1177], ["N", 0.8333, 0.5, 0.1177], ["N", 0.0, 0.8333, 0.1177], ["N", 1.0, 0.3333, 0.1177], ["Ga", 0.1667, 0.6667, 0.1572], ["Ga", 0.3333, 1.0, 0.1572], ["Ga", 0.1667, 0.1667, 0.1572], ["Ga", 0.3333, 0.5, 0.1572], ["Ga", 0.5, 0.8333, 0.1572], ["Ga", 0.5, 0.3333, 0.1572], ["Ga", 0.6667, 0.6667, 0.1572], ["Ga", 0.8333, 1.0, 0.1572], ["Ga", 0.6667, 0.1667, 0.1572], ["Ga", 0.8333, 0.5, 0.1572], ["Ga", 0.0, 0.8333, 0.1572], ["Ga", 1.0, 0.3333, 0.1572], ["N", 0.0, 0.5, 0.1701], ["N", 0.1667, 0.8333, 0.1701], ["N", 0.0, 0.0, 0.1701], ["N", 0.1667, 0.3333, 0.1701], ["N", 0.3333, 0.6667, 0.1701], ["N", 0.3333, 0.1667, 0.1701], ["N", 0.5, 0.5, 0.1701], ["N", 0.6667, 0.8333, 0.1701], ["N", 0.5, 0.0, 0.1701], ["N", 0.6667, 0.3333, 0.1701], ["N", 0.8333, 0.6667, 0.1701], ["N", 0.8333, 0.1667, 0.1701], ["Ga", 0.0, 0.5, 0.2095], ["Ga", 0.1667, 0.8333, 0.2095], ["Ga", 0.0, 0.0, 0.2095], ["Ga", 0.1667, 0.3333, 0.2095], ["Ga", 0.3333, 0.6667, 0.2095], ["Ga", 0.3333, 0.1667, 0.2095], ["Ga", 0.5, 0.5, 0.2095], ["Ga", 0.6667, 0.8333, 0.2095], ["Ga", 0.5, 0.0, 0.2095], ["Ga", 0.6667, 0.3333, 0.2095], ["Ga", 0.8333, 0.6667, 0.2095], ["Ga", 0.8333, 0.1667, 0.2095], ["N", 0.1667, 0.6667, 0.2224], ["N", 0.3333, 1.0, 0.2224], ["N", 0.1667, 0.1667, 0.2224], ["N", 0.3333, 0.5, 0.2224], ["N", 0.5, 0.8333, 0.2224], ["N", 0.5, 0.3333, 0.2224], ["N", 0.6667, 0.6667, 0.2224], ["N", 0.8333, 1.0, 0.2224], ["N", 0.6667, 0.1667, 0.2224], ["N", 0.8333, 0.5, 0.2224], ["N", 0.0, 0.8333, 0.2224], ["N", 1.0, 0.3333, 0.2224], ["H", 0.3333, 1.0, 0.243], ["H", 0.1667, 0.1667, 0.243], ["H", 0.3333, 0.5, 0.243], ["H", 0.5, 0.8333, 0.243], ["H", 0.6667, 0.6667, 0.243], ["H", 0.6667, 0.1667, 0.243], ["H", 0.8333, 0.5, 0.243], ["H", 0.0, 0.8333, 0.243], ["H", 1.0, 0.3333, 0.243], ["O", 0.6259, 0.807, 0.6028], ["O", 0.3436, 0.1179, 0.764], ["O", 0.398, 0.959, 0.6429], ["Nb", 0.9929, 0.8294, 0.6309], ["O", 0.8816, 0.8239, 0.8199], ["O", 0.0314, 0.0146, 0.9609], ["O", 0.5273, 0.4789, 0.7482], ["Nb", 0.0886, 0.2689, 0.8409], ["O", 0.9835, 0.2306, 0.7676], ["Nb", 0.4638, 0.8224, 0.6246], ["O", 0.5042, 0.8656, 0.8737], ["O", 0.6042, 0.4769, 0.9191], ["Ga", 0.6823, 0.1749, 0.9433], ["Ga", 0.8375, 0.7939, 0.7446], ["O", 0.3435, 0.87, 0.9124], ["O", 0.3512, 0.5545, 0.7774], ["O", 0.02, 0.4988, 0.9631], ["Ga", 0.8207, 0.9243, 0.8406], ["O", 0.1934, 0.3295, 0.602], ["Nb", 0.1712, 0.3949, 0.7805], ["O", 0.7568, 0.0488, 0.7309], ["O", 0.9043, 0.6944, 0.7655], ["O", 0.9957, 0.5, 0.6658], ["Ga", 0.5786, 0.9737, 0.7192], ["O", 0.6127, 0.5453, 0.8043], ["Nb", 0.8049, 0.6633, 0.8011], ["O", 0.8354, 0.1997, 0.9636], ["O", 0.1346, 0.3151, 0.9634], ["O", 0.3198, 0.673, 0.6038], ["O", 0.2086, 0.2973, 0.8045], ["O", 0.1409, 0.989, 0.6449], ["Nb", 0.8428, 0.1465, 0.8941], ["O", 0.1995, 0.8109, 0.7715], ["Ga", 0.2832, 0.4202, 0.8991], ["O", 0.3101, 0.711, 0.6534], ["O", 0.8492, 0.3131, 0.9178], ["O", 0.3393, 0.6904, 0.9625], ["O", 0.037, 0.4978, 0.7704], ["O", 0.5204, 0.6919, 0.6477], ["O", 0.3532, 0.3011, 0.6445], ["O", 0.8319, 0.14, 0.6011], ["O", 0.6516, 0.1406, 0.8626], ["O", 0.9625, 0.9783, 0.7371], ["O", 0.9858, 0.1765, 0.9166], ["O", 0.425, 0.2476, 0.7083], ["Nb", 0.3467, 0.849, 0.9487], ["Nb", 0.3872, 0.3753, 0.7254], ["Ga", 0.2907, 0.0139, 0.6233], ["O", 0.4919, 0.953, 0.5985], ["O", 0.1923, 0.443, 0.656], ["O", 0.6604, 0.7419, 0.8506], ["Nb", 0.6508, 0.1064, 0.8252], ["O", 0.0702, 0.4054, 0.8151], ["Ga", 0.5711, 0.0784, 0.6573], ["O", 0.3338, 0.1924, 0.9634], ["O", 0.156, 0.4581, 0.9151], ["O", 0.2228, 0.5731, 0.7037], ["O", 0.4792, 0.0234, 0.8067], ["O", 0.0024, 0.2569, 0.7045], ["O", 0.0841, 0.7114, 0.6297], ["O", 0.748, 0.424, 0.6997], ["Ga", 0.5838, 0.2706, 0.6937], ["Nb", 0.0117, 0.3651, 0.9395], ["O", 0.1531, 0.8998, 0.5985], ["O", 0.8151, 0.843, 0.643], ["Nb", 0.479, 0.0206, 0.8868], ["O", 0.6362, 0.7773, 0.9643], ["O", 0.6419, 0.5212, 0.6489], ["O", 0.6528, 0.3482, 0.6027], ["O", 0.53, 0.5105, 0.6035], ["Ga", 0.0753, 0.4184, 0.6868], ["O", 0.5, 0.1758, 0.9145], ["Nb", 0.3671, 0.9801, 0.7736], ["O", 0.2288, 0.3384, 0.8655], ["Nb", 0.9459, 0.1385, 0.7353], ["O", 0.765, 0.2665, 0.8062], ["O", 0.63, 0.2969, 0.9609], ["O", 0.0238, 0.6514, 0.7197], ["O", 0.0256, 0.4762, 0.6039], ["O", 0.7038, 0.7591, 0.9119], ["O", 0.8201, 0.6682, 0.962], ["Ga", 0.928, 0.4317, 0.802], ["O", 0.7039, 0.7525, 0.7703], ["O", 0.4727, 0.9583, 0.7471], ["O", 0.7933, 0.9758, 0.8764], ["O", 0.5858, 0.102, 0.6941], ["O", 0.9571, 0.9761, 0.6038], ["Nb", 0.6576, 0.6689, 0.6282], ["O", 0.8875, 0.563, 0.8132], ["Nb", 0.5249, 0.3478, 0.6279], ["Nb", 0.8821, 0.613, 0.6958], ["O", 0.3032, 0.2908, 0.9205], ["O", 0.5119, 0.0061, 0.9635], ["O", 0.2184, 0.3233, 0.7431], ["O", 0.7965, 0.6988, 0.7125], ["O", 0.5142, 0.4855, 0.9633], ["O", 0.0003, 0.1615, 0.6465], ["Nb", 0.3827, 0.6441, 0.6835], ["O", 0.4382, 0.5872, 0.8913], ["O", 0.6634, 0.0579, 0.9142], ["O", 0.9328, 0.7204, 0.6636], ["O", 0.1971, 0.8499, 0.9639], ["O", 0.8285, 0.6931, 0.6044], ["Nb", 0.5893, 0.7588, 0.8822], ["O", 0.0049, 0.082, 0.8381], ["O", 0.3641, 0.0271, 0.8645], ["O", 0.3845, 0.1742, 0.6032], ["O", 0.4207, 0.5008, 0.6964], ["O", 0.7253, 0.9944, 0.8205], ["O", 0.6598, 0.9888, 0.644], ["Ga", 0.1649, 0.1776, 0.9473], ["Nb", 0.8509, 0.0351, 0.6274], ["Nb", 0.1201, 0.5704, 0.6346], ["O", 0.5761, 0.2488, 0.6551], ["Ga", 0.0517, 0.6601, 0.7571], ["O", 0.5055, 0.8073, 0.7003], ["Nb", 0.6684, 0.6537, 0.944], ["Ga", 0.1883, 0.2954, 0.6369], ["O", 0.9432, 0.263, 0.863], ["Nb", 0.4871, 0.3107, 0.9355], ["Ga", 0.5331, 0.5935, 0.7769]]}, "structure_after_r2scan": {"lattice_angstrom": [[9.567, 5.524, 0.0], [-9.567, 5.524, 0.0], [0.0, 0.0, 49.579]], "sites_fractional": [["Ga", 0.0022, 0.4959, 0.5675], ["Ga", 0.1656, 0.8373, 0.5644], ["Ga", 0.9978, 0.996, 0.5663], ["Ga", 0.1669, 0.329, 0.5671], ["Ga", 0.3309, 0.6646, 0.5662], ["Ga", 0.3367, 0.165, 0.5663], ["Ga", 0.4998, 0.4994, 0.5658], ["Ga", 0.6618, 0.8297, 0.5654], ["Ga", 0.4991, 0.9949, 0.5638], ["Ga", 0.6656, 0.3329, 0.5659], ["Ga", 0.8329, 0.6663, 0.5668], ["Ga", 0.8334, 0.1644, 0.5646], ["N", 0.165, 0.667, 0.554], ["N", 0.3356, 0.0004, 0.552], ["N", 0.1669, 0.1612, 0.5538], ["N", 0.333, 0.4994, 0.5536], ["N", 0.4971, 0.8272, 0.5518], ["N", 0.4991, 0.3338, 0.5527], ["N", 0.6668, 0.6652, 0.5532], ["N", 0.8304, 0.9954, 0.5528], ["N", 0.6662, 0.1658, 0.5533], ["N", 0.8366, 0.5001, 0.5544], ["N", 0.9955, 0.8304, 0.5523], ["N", 0.0012, 0.3312, 0.5531], ["Ga", 0.1664, 0.6666, 0.514], ["Ga", 0.3336, 0.0006, 0.5131], ["Ga", 0.1668, 0.1658, 0.5142], ["Ga", 0.3334, 0.5, 0.514], ["Ga", 0.4996, 0.832, 0.513], ["Ga", 0.4995, 0.3334, 0.5136], ["Ga", 0.667, 0.6665, 0.5138], ["Ga", 0.8331, 0.999, 0.5135], ["Ga", 0.6667, 0.1669, 0.5136], ["Ga", 0.8345, 0.5007, 0.5143], ["Ga", 0.9988, 0.833, 0.5134], ["Ga", 0.0008, 0.3335, 0.5138], ["N", 0.0, 0.5, 0.5006], ["N", 0.1667, 0.8333, 0.5006], ["N", 0.0, 0.0, 0.5006], ["N", 0.1667, 0.3333, 0.5006], ["N", 0.3333, 0.6667, 0.5006], ["N", 0.3333, 0.1667, 0.5006], ["N", 0.5, 0.5, 0.5006], ["N", 0.6667, 0.8333, 0.5006], ["N", 0.5, 0.0, 0.5006], ["N", 0.6667, 0.3333, 0.5006], ["N", 0.8333, 0.6667, 0.5006], ["N", 0.8333, 0.1667, 0.5006], ["Ga", 0.0, 0.5, 0.4611], ["Ga", 0.1667, 0.8333, 0.4611], ["Ga", 0.0, 0.0, 0.4611], ["Ga", 0.1667, 0.3333, 0.4611], ["Ga", 0.3333, 0.6667, 0.4611], ["Ga", 0.3333, 0.1667, 0.4611], ["Ga", 0.5, 0.5, 0.4611], ["Ga", 0.6667, 0.8333, 0.4611], ["Ga", 0.5, 0.0, 0.4611], ["Ga", 0.6667, 0.3333, 0.4611], ["Ga", 0.8333, 0.6667, 0.4611], ["Ga", 0.8333, 0.1667, 0.4611], ["N", 0.1667, 0.6667, 0.4482], ["N", 0.3333, 1.0, 0.4482], ["N", 0.1667, 0.1667, 0.4482], ["N", 0.3333, 0.5, 0.4482], ["N", 0.5, 0.8333, 0.4482], ["N", 0.5, 0.3333, 0.4482], ["N", 0.6667, 0.6667, 0.4482], ["N", 0.8333, 1.0, 0.4482], ["N", 0.6667, 0.1667, 0.4482], ["N", 0.8333, 0.5, 0.4482], ["N", 0.0, 0.8333, 0.4482], ["N", 1.0, 0.3333, 0.4482], ["Ga", 0.1667, 0.6667, 0.4088], ["Ga", 0.3333, 1.0, 0.4088], ["Ga", 0.1667, 0.1667, 0.4088], ["Ga", 0.3333, 0.5, 0.4088], ["Ga", 0.5, 0.8333, 0.4088], ["Ga", 0.5, 0.3333, 0.4088], ["Ga", 0.6667, 0.6667, 0.4088], ["Ga", 0.8333, 1.0, 0.4088], ["Ga", 0.6667, 0.1667, 0.4088], ["Ga", 0.8333, 0.5, 0.4088], ["Ga", 0.0, 0.8333, 0.4088], ["Ga", 1.0, 0.3333, 0.4088], ["N", 0.0, 0.5, 0.3959], ["N", 0.1667, 0.8333, 0.3959], ["N", 0.0, 0.0, 0.3959], ["N", 0.1667, 0.3333, 0.3959], ["N", 0.3333, 0.6667, 0.3959], ["N", 0.3333, 0.1667, 0.3959], ["N", 0.5, 0.5, 0.3959], ["N", 0.6667, 0.8333, 0.3959], ["N", 0.5, 0.0, 0.3959], ["N", 0.6667, 0.3333, 0.3959], ["N", 0.8333, 0.6667, 0.3959], ["N", 0.8333, 0.1667, 0.3959], ["Ga", 0.0, 0.5, 0.3564], ["Ga", 0.1667, 0.8333, 0.3564], ["Ga", 0.0, 0.0, 0.3564], ["Ga", 0.1667, 0.3333, 0.3564], ["Ga", 0.3333, 0.6667, 0.3564], ["Ga", 0.3333, 0.1667, 0.3564], ["Ga", 0.5, 0.5, 0.3564], ["Ga", 0.6667, 0.8333, 0.3564], ["Ga", 0.5, 0.0, 0.3564], ["Ga", 0.6667, 0.3333, 0.3564], ["Ga", 0.8333, 0.6667, 0.3564], ["Ga", 0.8333, 0.1667, 0.3564], ["N", 0.1667, 0.6667, 0.3435], ["N", 0.3333, 1.0, 0.3435], ["N", 0.1667, 0.1667, 0.3435], ["N", 0.3333, 0.5, 0.3435], ["N", 0.5, 0.8333, 0.3435], ["N", 0.5, 0.3333, 0.3435], ["N", 0.6667, 0.6667, 0.3435], ["N", 0.8333, 1.0, 0.3435], ["N", 0.6667, 0.1667, 0.3435], ["N", 0.8333, 0.5, 0.3435], ["N", 0.0, 0.8333, 0.3435], ["N", 1.0, 0.3333, 0.3435], ["H", 0.3333, 1.0, 0.3229], ["H", 0.1667, 0.1667, 0.3229], ["H", 0.3333, 0.5, 0.3229], ["H", 0.5, 0.8333, 0.3229], ["H", 0.6667, 0.6667, 0.3229], ["H", 0.6667, 0.1667, 0.3229], ["H", 0.8333, 0.5, 0.3229], ["H", 0.0, 0.8333, 0.3229], ["H", 1.0, 0.3333, 0.3229], ["Ga", 0.0018, 0.5027, 0.0007], ["Ga", 0.1672, 0.8369, 0.001], ["Ga", 0.0041, 0.0044, 0.9969], ["Ga", 0.1642, 0.3343, 0.0009], ["Ga", 0.334, 0.6691, 0.9998], ["Ga", 0.3336, 0.1709, 0.0], ["Ga", 0.5012, 0.5004, 0.0002], ["Ga", 0.665, 0.831, 0.0002], ["Ga", 0.5047, 0.0053, 0.0021], ["Ga", 0.6637, 0.3327, 0.9985], ["Ga", 0.8339, 0.6693, 0.9996], ["Ga", 0.8364, 0.1711, 0.9999], ["N", 0.168, 0.6698, 0.0133], ["N", 0.3359, 0.005, 0.0131], ["N", 0.1671, 0.1692, 0.0132], ["N", 0.334, 0.5025, 0.012], ["N", 0.5007, 0.8355, 0.0133], ["N", 0.5015, 0.3346, 0.0131], ["N", 0.6675, 0.6662, 0.0137], ["N", 0.8342, 0.0009, 0.0113], ["N", 0.6695, 0.1714, 0.0132], ["N", 0.8317, 0.5001, 0.0115], ["N", 0.0, 0.836, 0.0121], ["N", 0.0004, 0.3363, 0.0139], ["Ga", 0.167, 0.6671, 0.0524], ["Ga", 0.3337, 0.0012, 0.0524], ["Ga", 0.1664, 0.1665, 0.0521], ["Ga", 0.3335, 0.5003, 0.052], ["Ga", 0.5003, 0.8333, 0.0525], ["Ga", 0.5004, 0.3333, 0.0522], ["Ga", 0.6669, 0.6665, 0.0525], ["Ga", 0.8341, 0.0002, 0.0514], ["Ga", 0.6676, 0.168, 0.0524], ["Ga", 0.8325, 0.4998, 0.0517], ["Ga", 0.9996, 0.8341, 0.0518], ["Ga", 0.0, 0.3336, 0.0527], ["N", 0.0, 0.5, 0.0653], ["N", 0.1667, 0.8333, 0.0653], ["N", 0.0, 0.0, 0.0653], ["N", 0.1667, 0.3333, 0.0653], ["N", 0.3333, 0.6667, 0.0653], ["N", 0.3333, 0.1667, 0.0653], ["N", 0.5, 0.5, 0.0653], ["N", 0.6667, 0.8333, 0.0653], ["N", 0.5, 0.0, 0.0653], ["N", 0.6667, 0.3333, 0.0653], ["N", 0.8333, 0.6667, 0.0653], ["N", 0.8333, 0.1667, 0.0653], ["Ga", 0.0, 0.5, 0.1048], ["Ga", 0.1667, 0.8333, 0.1048], ["Ga", 0.0, 0.0, 0.1048], ["Ga", 0.1667, 0.3333, 0.1048], ["Ga", 0.3333, 0.6667, 0.1048], ["Ga", 0.3333, 0.1667, 0.1048], ["Ga", 0.5, 0.5, 0.1048], ["Ga", 0.6667, 0.8333, 0.1048], ["Ga", 0.5, 0.0, 0.1048], ["Ga", 0.6667, 0.3333, 0.1048], ["Ga", 0.8333, 0.6667, 0.1048], ["Ga", 0.8333, 0.1667, 0.1048], ["N", 0.1667, 0.6667, 0.1177], ["N", 0.3333, 1.0, 0.1177], ["N", 0.1667, 0.1667, 0.1177], ["N", 0.3333, 0.5, 0.1177], ["N", 0.5, 0.8333, 0.1177], ["N", 0.5, 0.3333, 0.1177], ["N", 0.6667, 0.6667, 0.1177], ["N", 0.8333, 1.0, 0.1177], ["N", 0.6667, 0.1667, 0.1177], ["N", 0.8333, 0.5, 0.1177], ["N", 0.0, 0.8333, 0.1177], ["N", 1.0, 0.3333, 0.1177], ["Ga", 0.1667, 0.6667, 0.1572], ["Ga", 0.3333, 1.0, 0.1572], ["Ga", 0.1667, 0.1667, 0.1572], ["Ga", 0.3333, 0.5, 0.1572], ["Ga", 0.5, 0.8333, 0.1572], ["Ga", 0.5, 0.3333, 0.1572], ["Ga", 0.6667, 0.6667, 0.1572], ["Ga", 0.8333, 1.0, 0.1572], ["Ga", 0.6667, 0.1667, 0.1572], ["Ga", 0.8333, 0.5, 0.1572], ["Ga", 0.0, 0.8333, 0.1572], ["Ga", 1.0, 0.3333, 0.1572], ["N", 0.0, 0.5, 0.1701], ["N", 0.1667, 0.8333, 0.1701], ["N", 0.0, 0.0, 0.1701], ["N", 0.1667, 0.3333, 0.1701], ["N", 0.3333, 0.6667, 0.1701], ["N", 0.3333, 0.1667, 0.1701], ["N", 0.5, 0.5, 0.1701], ["N", 0.6667, 0.8333, 0.1701], ["N", 0.5, 0.0, 0.1701], ["N", 0.6667, 0.3333, 0.1701], ["N", 0.8333, 0.6667, 0.1701], ["N", 0.8333, 0.1667, 0.1701], ["Ga", 0.0, 0.5, 0.2095], ["Ga", 0.1667, 0.8333, 0.2095], ["Ga", 0.0, 0.0, 0.2095], ["Ga", 0.1667, 0.3333, 0.2095], ["Ga", 0.3333, 0.6667, 0.2095], ["Ga", 0.3333, 0.1667, 0.2095], ["Ga", 0.5, 0.5, 0.2095], ["Ga", 0.6667, 0.8333, 0.2095], ["Ga", 0.5, 0.0, 0.2095], ["Ga", 0.6667, 0.3333, 0.2095], ["Ga", 0.8333, 0.6667, 0.2095], ["Ga", 0.8333, 0.1667, 0.2095], ["N", 0.1667, 0.6667, 0.2224], ["N", 0.3333, 1.0, 0.2224], ["N", 0.1667, 0.1667, 0.2224], ["N", 0.3333, 0.5, 0.2224], ["N", 0.5, 0.8333, 0.2224], ["N", 0.5, 0.3333, 0.2224], ["N", 0.6667, 0.6667, 0.2224], ["N", 0.8333, 1.0, 0.2224], ["N", 0.6667, 0.1667, 0.2224], ["N", 0.8333, 0.5, 0.2224], ["N", 0.0, 0.8333, 0.2224], ["N", 1.0, 0.3333, 0.2224], ["H", 0.3333, 1.0, 0.243], ["H", 0.1667, 0.1667, 0.243], ["H", 0.3333, 0.5, 0.243], ["H", 0.5, 0.8333, 0.243], ["H", 0.6667, 0.6667, 0.243], ["H", 0.6667, 0.1667, 0.243], ["H", 0.8333, 0.5, 0.243], ["H", 0.0, 0.8333, 0.243], ["H", 1.0, 0.3333, 0.243], ["O", 0.6275, 0.8075, 0.6033], ["O", 0.3614, 0.1796, 0.7558], ["O", 0.4049, 0.962, 0.6453], ["Nb", 0.0033, 0.8352, 0.6305], ["O", 0.8822, 0.8495, 0.8182], ["O", 0.0316, 0.0205, 0.9609], ["O", 0.5366, 0.4711, 0.75], ["Nb", 0.0921, 0.288, 0.8406], ["O", 0.9881, 0.2587, 0.7679], ["Nb", 0.4641, 0.8194, 0.6262], ["O", 0.508, 0.8794, 0.8746], ["O", 0.6055, 0.4856, 0.9188], ["Ga", 0.6837, 0.1791, 0.9438], ["Ga", 0.8574, 0.8143, 0.743], ["O", 0.3465, 0.8823, 0.9124], ["O", 0.3633, 0.564, 0.7758], ["O", 0.0213, 0.5049, 0.9639], ["Ga", 0.8156, 0.9437, 0.8394], ["O", 0.1921, 0.3289, 0.6022], ["Nb", 0.1787, 0.4137, 0.78], ["O", 0.7684, 0.0566, 0.7327], ["O", 0.9293, 0.7246, 0.7655], ["O", 0.0073, 0.5118, 0.6666], ["Ga", 0.5967, 0.9869, 0.7177], ["O", 0.6275, 0.566, 0.804], ["Nb", 0.8177, 0.6891, 0.7998], ["O", 0.8378, 0.2066, 0.9637], ["O", 0.135, 0.3196, 0.9637], ["O", 0.3243, 0.6691, 0.6044], ["O", 0.2106, 0.3139, 0.8047], ["O", 0.1516, 0.9925, 0.6444], ["Nb", 0.8519, 0.163, 0.8943], ["O", 0.2244, 0.8628, 0.7667], ["Ga", 0.2886, 0.4339, 0.899], ["O", 0.3209, 0.7122, 0.654], ["O", 0.859, 0.3263, 0.9177], ["O", 0.3411, 0.696, 0.9625], ["O", 0.0662, 0.5381, 0.7723], ["O", 0.5295, 0.6935, 0.6495], ["O", 0.3588, 0.3054, 0.6441], ["O", 0.8348, 0.1413, 0.6013], ["O", 0.6379, 0.1562, 0.8595], ["O", 0.9828, 0.0013, 0.7385], ["O", 0.9924, 0.1861, 0.9172], ["O", 0.4369, 0.256, 0.7045], ["Nb", 0.3487, 0.8546, 0.9484], ["Nb", 0.389, 0.3462, 0.7309], ["Ga", 0.3025, 0.0111, 0.6227], ["O", 0.4754, 0.9479, 0.5996], ["O", 0.198, 0.4434, 0.6563], ["O", 0.6627, 0.7591, 0.8499], ["Nb", 0.6528, 0.1362, 0.8227], ["O", 0.0824, 0.4303, 0.816], ["Ga", 0.5835, 0.0868, 0.6561], ["O", 0.3334, 0.1998, 0.9632], ["O", 0.1633, 0.4711, 0.916], ["O", 0.2348, 0.5822, 0.7035], ["O", 0.4864, 0.073, 0.8009], ["O", 0.0051, 0.268, 0.705], ["O", 0.0983, 0.7197, 0.6306], ["O", 0.7621, 0.4359, 0.7003], ["Ga", 0.6006, 0.2831, 0.692], ["Nb", 0.0178, 0.3756, 0.94], ["O", 0.1597, 0.9007, 0.5985], ["O", 0.8222, 0.8464, 0.6429], ["Nb", 0.4741, 0.0314, 0.8858], ["O", 0.638, 0.7817, 0.9644], ["O", 0.6486, 0.5242, 0.6484], ["O", 0.6564, 0.3488, 0.6022], ["O", 0.5335, 0.5126, 0.6036], ["Ga", 0.0878, 0.4291, 0.6869], ["O", 0.4928, 0.1843, 0.9132], ["Nb", 0.3845, 0.0348, 0.7678], ["O", 0.2289, 0.3489, 0.866], ["Nb", 0.9594, 0.158, 0.7363], ["O", 0.7836, 0.3007, 0.8071], ["O", 0.6288, 0.2995, 0.9606], ["O", 0.0425, 0.6671, 0.7195], ["O", 0.0298, 0.4838, 0.6044], ["O", 0.7072, 0.7716, 0.9119], ["O", 0.8216, 0.673, 0.9619], ["Ga", 0.9482, 0.4667, 0.803], ["O", 0.7152, 0.7599, 0.7677], ["O", 0.4944, 0.0133, 0.7434], ["O", 0.7945, 0.992, 0.8761], ["O", 0.6136, 0.1182, 0.6925], ["O", 0.9626, 0.9794, 0.6036], ["Nb", 0.6646, 0.6725, 0.6282], ["O", 0.9054, 0.5963, 0.8138], ["Nb", 0.5286, 0.3506, 0.6271], ["Nb", 0.8997, 0.6225, 0.6953], ["O", 0.3047, 0.3025, 0.9206], ["O", 0.5152, 0.0096, 0.9635], ["O", 0.2161, 0.324, 0.7439], ["O", 0.8192, 0.7146, 0.7119], ["O", 0.5179, 0.493, 0.9632], ["O", 0.0035, 0.1601, 0.6471], ["Nb", 0.4019, 0.6403, 0.6864], ["O", 0.4433, 0.6006, 0.8914], ["O", 0.6667, 0.0761, 0.9131], ["O", 0.9407, 0.7256, 0.663], ["O", 0.2008, 0.8561, 0.9642], ["O", 0.8342, 0.6947, 0.6044], ["Nb", 0.5941, 0.7732, 0.882], ["O", 0.0001, 0.1014, 0.8374], ["O", 0.3515, 0.0237, 0.8638], ["O", 0.3877, 0.1747, 0.6031], ["O", 0.4242, 0.5002, 0.7022], ["O", 0.7178, 0.0151, 0.8199], ["O", 0.6634, 0.987, 0.6436], ["Ga", 0.1631, 0.1828, 0.9466], ["Nb", 0.8553, 0.0357, 0.6274], ["Nb", 0.1312, 0.5764, 0.6348], ["O", 0.5886, 0.2568, 0.6539], ["Ga", 0.0763, 0.6934, 0.7563], ["O", 0.518, 0.8107, 0.7031], ["Nb", 0.6721, 0.6616, 0.9436], ["Ga", 0.1911, 0.295, 0.637], ["O", 0.946, 0.2805, 0.8637], ["Nb", 0.4868, 0.3192, 0.9352], ["Ga", 0.5446, 0.6009, 0.7751]]}, "definitions": "The barrier for holes is the channel's valence edge less the insulator's, and that for electrons is the insulator's conduction edge less the channel's. By our own rule, the glass's valence edge passes over one filled level for every 20 anions, which in oxides usually puts it 0.2 to 0.7 eV under the highest, and with nitrogen can put it further. Its conduction edge passes over up to as many empty levels that are spread over fewer than ten atoms.", "run_times": ["r²SCAN and HSE06 on the channel's crystal (4 atoms): 11 s on 16 vCPUs (Intel Xeon).", "melt, quench and vibrations of the glass with PET-MAD, 6 runs (105 atoms): 1,709 to 2,204 s each on 4 vCPUs (AMD EPYC, Intel Xeon).", "r²SCAN relaxation of the glass in the DFT code, 6 runs (105 atoms): 209 to 713 s each on 16 vCPUs (AMD EPYC).", "levels of the glass in the DFT code, once with HSE06 and twice with dielectric-dependent PBE0, 6 runs (105 atoms): 362 to 730 s each on 16 vCPUs (AMD EPYC, Intel Xeon).", "melt and quench of the insulator on the channel with PET-MAD, 10 runs (289 atoms): 791 to 2,173 s each on 16 vCPUs (AMD EPYC, Intel Xeon).", "r²SCAN relaxation of the stack in the DFT code, 10 runs (379 atoms): 375 to 1,860 s each on 16 vCPUs (AMD EPYC, Intel Xeon)."]}